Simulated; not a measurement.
{"series": "recombinative desorption, as the site changes (reaction: C₂H₅* + H* → C₂H₆(g); crystal: AlAs; face: (110); cover of the other sites: none)", "what_changes": "the site", "about": "These values are gathered from the members' own records, and the series may have further members that aren't given here. A pair of members is compared in the methods that have both. The methods disagree on it if two put it in opposite orders, each by more than any stated margin, and it's otherwise too close to tell if one is within that margin. Signs are counted likewise. A percentage is null where the mean size is within the margin. Agreement between methods doesn't show that they're right.", "quantities": [{"quantity": "the barrier from the lowest earlier minimum on the surface to the saddle, in eV", "methods_and_checks": ["Plane-wave PAW DFT on slabs in the DFT code, with no zero-point terms. A learned potential proposed the structures, r²SCAN+rVV10 converged them, and any other method is a single point on those. This sort of step missed our check against measurements. Against 6 measured barriers to the desorption of H₂ from Si, Ge and diamond, and of HCl and HBr from Ge, with zero-point terms added and the lowest of our mechanisms for each, r²SCAN+rVV10 was off by 0.33 eV on average (15% of their mean size), and too high in 4. On the same structures the error was 0.34 eV (15%) in HSE06-D3(BJ), 0.43 eV (19%) in rev-vdW-DF2, 0.49 eV (21%) in RPBE. Of 8 differences over 0.3 eV between those cases, r²SCAN+rVV10 had the right sign in 8, and was off by 0.63 eV (39%) on average. Most of the references rest on desorption peaks with an assumed prefactor, and are uncertain by about 15%. The largest misses, on diamond, are each for one mechanism. RPBE has no dispersion term, so can put a state that dispersion binds, as it does a large adsorbed molecule, far too high. The methods' agreement is therefore also counted without it."], "members": [{"member": "at two bonded surface atoms (Al–C₂H₅ and As–H)", "note": "Its own record lists a doubt.", "r²SCAN+rVV10": 1.25, "HSE06-D3(BJ)": 1.34, "rev-vdW-DF2": 1.2, "RPBE": 1.24, "ωB97M-V": 1.54}, {"member": "at two top atoms that face each other across a trough (Al–C₂H₅ and As–H)", "r²SCAN+rVV10": 0.93, "HSE06-D3(BJ)": 0.98, "rev-vdW-DF2": 0.92, "RPBE": 1.01, "ωB97M-V": 1.24}], "agreement": {"margin": 0.03, "all methods but RPBE": {"on_each_member's_sign": {"agree": 2, "disagree": 0}, "on_each_pair's_order": {"agree": 1, "disagree": 0}}, "all methods": {"on_each_member's_sign": {"agree": 2, "disagree": 0}, "on_each_pair's_order": {"agree": 1, "disagree": 0}}, "HSE06-D3(BJ) against r²SCAN+rVV10": {"on_each_member's_sign": {"agree": 2, "disagree": 0}, "on_each_pair's_order": {"agree": 1, "disagree": 0}, "mean_difference": 0.07, "mean_absolute_difference_as_percent_of_the_mean_size": 6.4, "mean_absolute_difference_in_changes_between_members_as_percent_of_their_mean_size": 12.5}, "rev-vdW-DF2 against r²SCAN+rVV10": {"on_each_member's_sign": {"agree": 2, "disagree": 0}, "on_each_pair's_order": {"agree": 1, "disagree": 0}, "mean_difference": -0.03, "mean_absolute_difference_as_percent_of_the_mean_size": 2.8, "mean_absolute_difference_in_changes_between_members_as_percent_of_their_mean_size": 12.5}, "ωB97M-V against r²SCAN+rVV10": {"on_each_member's_sign": {"agree": 2, "disagree": 0}, "on_each_pair's_order": {"agree": 1, "disagree": 0}, "mean_difference": 0.3, "mean_absolute_difference_as_percent_of_the_mean_size": 27.5, "mean_absolute_difference_in_changes_between_members_as_percent_of_their_mean_size": 6.2}, "RPBE against r²SCAN+rVV10": {"on_each_member's_sign": {"agree": 2, "disagree": 0}, "on_each_pair's_order": {"agree": 1, "disagree": 0}, "mean_difference": 0.035, "mean_absolute_difference_as_percent_of_the_mean_size": 4.1, "mean_absolute_difference_in_changes_between_members_as_percent_of_their_mean_size": 28.1}}}, {"quantity": "the largest rise on the whole way from the reactants to the products, any desorption included, in eV", "methods_and_checks": ["Plane-wave PAW DFT on slabs in the DFT code, with no zero-point terms. A learned potential proposed the structures, r²SCAN+rVV10 converged them, and any other method is a single point on those. This sort of step missed our check against measurements. Against 6 measured barriers to the desorption of H₂ from Si, Ge and diamond, and of HCl and HBr from Ge, with zero-point terms added and the lowest of our mechanisms for each, r²SCAN+rVV10 was off by 0.33 eV on average (15% of their mean size), and too high in 4. On the same structures the error was 0.34 eV (15%) in HSE06-D3(BJ), 0.43 eV (19%) in rev-vdW-DF2, 0.49 eV (21%) in RPBE. Of 8 differences over 0.3 eV between those cases, r²SCAN+rVV10 had the right sign in 8, and was off by 0.63 eV (39%) on average. Most of the references rest on desorption peaks with an assumed prefactor, and are uncertain by about 15%. The largest misses, on diamond, are each for one mechanism. RPBE has no dispersion term, so can put a state that dispersion binds, as it does a large adsorbed molecule, far too high. The methods' agreement is therefore also counted without it."], "members": [{"member": "at two bonded surface atoms (Al–C₂H₅ and As–H)", "note": "Its own record lists a doubt.", "r²SCAN+rVV10": 1.25, "HSE06-D3(BJ)": 1.34, "rev-vdW-DF2": 1.2, "RPBE": 1.24, "ωB97M-V": 1.54}, {"member": "at two top atoms that face each other across a trough (Al–C₂H₅ and As–H)", "r²SCAN+rVV10": 0.93, "HSE06-D3(BJ)": 0.98, "rev-vdW-DF2": 0.92, "RPBE": 1.01, "ωB97M-V": 1.24}], "agreement": {"margin": 0.03, "all methods but RPBE": {"on_each_member's_sign": {"agree": 2, "disagree": 0}, "on_each_pair's_order": {"agree": 1, "disagree": 0}}, "all methods": {"on_each_member's_sign": {"agree": 2, "disagree": 0}, "on_each_pair's_order": {"agree": 1, "disagree": 0}}, "HSE06-D3(BJ) against r²SCAN+rVV10": {"on_each_member's_sign": {"agree": 2, "disagree": 0}, "on_each_pair's_order": {"agree": 1, "disagree": 0}, "mean_difference": 0.07, "mean_absolute_difference_as_percent_of_the_mean_size": 6.4, "mean_absolute_difference_in_changes_between_members_as_percent_of_their_mean_size": 12.5}, "rev-vdW-DF2 against r²SCAN+rVV10": {"on_each_member's_sign": {"agree": 2, "disagree": 0}, "on_each_pair's_order": {"agree": 1, "disagree": 0}, "mean_difference": -0.03, "mean_absolute_difference_as_percent_of_the_mean_size": 2.8, "mean_absolute_difference_in_changes_between_members_as_percent_of_their_mean_size": 12.5}, "ωB97M-V against r²SCAN+rVV10": {"on_each_member's_sign": {"agree": 2, "disagree": 0}, "on_each_pair's_order": {"agree": 1, "disagree": 0}, "mean_difference": 0.3, "mean_absolute_difference_as_percent_of_the_mean_size": 27.5, "mean_absolute_difference_in_changes_between_members_as_percent_of_their_mean_size": 6.2}, "RPBE against r²SCAN+rVV10": {"on_each_member's_sign": {"agree": 2, "disagree": 0}, "on_each_pair's_order": {"agree": 1, "disagree": 0}, "mean_difference": 0.035, "mean_absolute_difference_as_percent_of_the_mean_size": 4.1, "mean_absolute_difference_in_changes_between_members_as_percent_of_their_mean_size": 28.1}}}, {"quantity": "the reaction energy, in eV", "methods_and_checks": ["Plane-wave PAW DFT on slabs in the DFT code, with no zero-point terms. A learned potential proposed the structures, r²SCAN+rVV10 converged them, and any other method is a single point on those. This sort of step missed our check against measurements. Against 6 measured barriers to the desorption of H₂ from Si, Ge and diamond, and of HCl and HBr from Ge, with zero-point terms added and the lowest of our mechanisms for each, r²SCAN+rVV10 was off by 0.33 eV on average (15% of their mean size), and too high in 4. On the same structures the error was 0.34 eV (15%) in HSE06-D3(BJ), 0.43 eV (19%) in rev-vdW-DF2, 0.49 eV (21%) in RPBE. Of 8 differences over 0.3 eV between those cases, r²SCAN+rVV10 had the right sign in 8, and was off by 0.63 eV (39%) on average. Most of the references rest on desorption peaks with an assumed prefactor, and are uncertain by about 15%. The largest misses, on diamond, are each for one mechanism. RPBE has no dispersion term, so can put a state that dispersion binds, as it does a large adsorbed molecule, far too high. The methods' agreement is therefore also counted without it."], "members": [{"member": "at two bonded surface atoms (Al–C₂H₅ and As–H)", "note": "Its own record lists a doubt.", "r²SCAN+rVV10": 0.02, "HSE06-D3(BJ)": 0.09, "rev-vdW-DF2": -0.06, "RPBE": -0.56, "ωB97M-V": 0.08}, {"member": "at two top atoms that face each other across a trough (Al–C₂H₅ and As–H)", "r²SCAN+rVV10": -0.42, "HSE06-D3(BJ)": -0.36, "rev-vdW-DF2": -0.46, "RPBE": -0.99, "ωB97M-V": -0.38}], "agreement": {"margin": 0.03, "all methods but RPBE": {"on_each_member's_sign": {"agree": 1, "disagree": 1}, "on_each_pair's_order": {"agree": 1, "disagree": 0}}, "all methods": {"on_each_member's_sign": {"agree": 1, "disagree": 1}, "on_each_pair's_order": {"agree": 1, "disagree": 0}}, "HSE06-D3(BJ) against r²SCAN+rVV10": {"on_each_member's_sign": {"agree": 1, "disagree": 0, "too_close_to_tell": 1}, "on_each_pair's_order": {"agree": 1, "disagree": 0}, "mean_difference": 0.065, "mean_absolute_difference_as_percent_of_the_mean_size": 29.5, "mean_absolute_difference_in_changes_between_members_as_percent_of_their_mean_size": 2.3}, "rev-vdW-DF2 against r²SCAN+rVV10": {"on_each_member's_sign": {"agree": 1, "disagree": 0, "too_close_to_tell": 1}, "on_each_pair's_order": {"agree": 1, "disagree": 0}, "mean_difference": -0.06, "mean_absolute_difference_as_percent_of_the_mean_size": 27.3, "mean_absolute_difference_in_changes_between_members_as_percent_of_their_mean_size": 9.1}, "ωB97M-V against r²SCAN+rVV10": {"on_each_member's_sign": {"agree": 1, "disagree": 0, "too_close_to_tell": 1}, "on_each_pair's_order": {"agree": 1, "disagree": 0}, "mean_difference": 0.05, "mean_absolute_difference_as_percent_of_the_mean_size": 22.7, "mean_absolute_difference_in_changes_between_members_as_percent_of_their_mean_size": 4.5}, "RPBE against r²SCAN+rVV10": {"on_each_member's_sign": {"agree": 1, "disagree": 0, "too_close_to_tell": 1}, "on_each_pair's_order": {"agree": 1, "disagree": 0}, "mean_difference": -0.575, "mean_absolute_difference_as_percent_of_the_mean_size": 261.4, "mean_absolute_difference_in_changes_between_members_as_percent_of_their_mean_size": 2.3}}}]}